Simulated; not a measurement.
{"what": "the O 1s, Hf 4f and Si 2p XPS lines at a defect", "defect": "a vacancy of O", "passivant": "H", "place": "0.3 Å into the amorphous HfO₂ from interface 1, the upper (001) face of Si under HfO₂", "stack": "HfO₂ on Si(001)", "series": ["XPS lines: the passivants of one O vacancy (at O105, a vacancy of O) in a stack of HfO₂ on Si(001), by the passivant"], "model": "The clean cell has 237 atoms and is 10.9 × 10.9 Å in the plane. It repeats 17 Å of Si and 14 Å of amorphous HfO₂, with no vacuum. The cell is a periodic stack of 17 Å of Si(001), at its own r²SCAN lattice in the plane, and 14 Å of amorphous HfO₂, of about 10.0 g/cm³. The channel's two faces have 24 Si–O and 4 Si–H bonds, and 2 Si–Si between their own atoms. The film has just enough oxygen to close every shell. The learned potentials NEP89 and PET-MAD melted the film and cooled it over about 160 ps, with restraints that kept the faces' chosen bonds, the layers and a small dipole, and kept it from crystallising. It was chosen from several such quenches for a clean gap and a weak field in the channel, in r²SCAN. r²SCAN made and undid 24 defects in it, to let it settle, and relaxed its atoms and its period. A real interface has many local structures, and this is only one model.", "method": "XPS binding energies by ΔSCF in VASP 6.6.1, with plane waves to 420 eV and PAW potentials, in the screened hybrid HSE06, the meta-GGA r²SCAN and the GGA PBEsol, each self-consistent. A binding energy is the total energy with one core electron taken from one atom, less the ground state's, with the atoms held. The valence electrons relax about the hole. The hole is spherical and has no spin, and the other core electrons are frozen, so there are no multiplets, spin–orbit splittings, satellites or widths. The structures were relaxed beforehand in our DFT code's HSE06. The runs have the one k-point (¼, ¼, ¼). The electron leaves the cell, and the hole's periodic images are removed by this study's own solution of Komsa and Pasquarello's model, with the layers' calculated optical permittivities. That leaves a lone hole at its nearest interface, with the thick layer on each side going on for ever, and with any layer of under 8.5 Å between them as it is. No layer has free carriers. The defect has the lowest form that a search found near its site, from starts that were built by rule or proposed by learned potentials. It's named as it was built, and its bonds show what it became. Only a few of the added and near atoms have a hole. Most near ones were picked for a bond to an added atom or for the largest change of their potential in our DFT code, so they aren't typical. Each charge has the spin that a search for lower electronic states found in our DFT code, and keeps it with the hole. Of the charges that stayed at the defect, those given are up to three that HSE06 has lowest as the Fermi level crosses the gap of Si, with the one at its top, and the neutral one of a bare O vacancy. None under −4 was tried, and those over +4 only for some impurities and added protons. The defect's own images are removed by that model too, with static permittivities, and its cell is lined up with the clean stack at the far atoms. The PAW files are H, Hf_sv_GW, O and Si_GW. VASP's warning from BRMIX comes once, as a charged cell's run starts from neutral atoms' densities, and is harmless there. Where mixing didn't settle, a run went on by direct minimisation, and any error from FEXCP is that first try's.", "known_errors": "Against measurements, this study's HSE06 values (r²SCAN's at metals) were off on average by 0.32 eV (28.4%) in 55 shifts of atoms at interfaces or defects (with the right sign in 50 of the 51 of 0.3 eV or more), 0.33 eV (12.1%) in 16 shifts between layers (with the right sign in 16 of the 16 of 0.3 eV or more) and 0.42 eV (42% of a typical shift of 1 eV) in 38 lines counted from another element's or from a metal's Fermi level. Our marks are 25% with nine right signs in ten for each of the first two groups, and 0.5 eV for the third. By those, the first misses. Without GeO₂'s values, whose miss led us to change Ge's PAW file, the first group was 0.29 eV (26.6%) off, and the first misses. 49 more measured values have no calculated one. A measured peak's assignment to a bonding is itself often inferred, and some were measured on another shell, as Ga's and Ge's 3d. Of the shifts in the first two groups, O's 12 were 0.50 eV (32.1%) off; Si's 36 were 0.20 eV (10.8%) off. As a test of the frozen core, HSE06's shifts between gas molecules were set against all-electron ΔSCF in PySCF: O 1s was, on average over 15 shifts, 0.02 eV (1%) off; Hf 4f was, on average over 3 shifts, 0.29 eV (21%) too large; Si 2p was, on average over 5 shifts, 0.26 eV (12%) too large. In r²SCAN, a cell of twice the area moved six shifts in three clean stacks by up to 0.04 eV (4% of a shift of 1 eV), and a 4 × 4 mesh of k-points by up to 0.01. A shift between two layers includes this model's interface dipole. Its error can only be judged from the band offsets, which have the functional's own error too. In our DFT code's HSE06 its barrier for holes from Si into amorphous HfO₂, as a mean over its interfaces, is 0.20 eV (8%) under the median of 6 laboratories' measurements, which span 0.6 eV. Over this study's defects the size checks average 0.02, 0.03 and 0.07 eV at charges 0, ±1 and ±2 (about 9, 3 and 6% of the initial-state changes), though far-reaching forms have none. At ±3 and ±4, where few have one, the correction for the defect's images averages 0.4 eV (25%). No higher charge has one, so those are the least sure. ", "notes": ["With the defect in charge +3, the passivant has left the vacancy's neighbours, and bonds only to O144; the vacancy has moved or spread from the site that is named; O144 lies 2.8 Å from its own site in the clean stack; O144 has moved onto the site of O105; 17 bonds beyond the defect's own atoms have formed or broken, so the changes include a rearrangement of the stack.", "With the defect in charge +1, the passivant has left the vacancy's neighbours, and bonds only to O177; H238 lies 3.1 Å from the site of O105, on which it was put.", "A hole and its periodic images can pull an empty level under the filled ones, and the lowest state then has electrons in that level, which sudden photoemission need not put there. Where that happened or was likely, or the run didn't settle, the value is instead that of the state which direct minimisation reaches from the ground state's orbitals, with no empty bands, of which VASP warns. That is so in r²SCAN and PBEsol for Hf215 in the clean stack and Hf235 in the clean stack.", "No value is given where a run didn't converge or gave no result. That is so in HSE06 for Hf138 in charge +3.", "No value is given where the hole pulls an empty level under the filled ones, and draws electrons into it, which sudden photoemission need not do. That is so in r²SCAN and PBEsol for Hf138 in charge +3."], "conventions": "A shift is positive where the binding energy is higher, and counts from a layer's mean line in the clean stack: O 1s and Hf 4f from that of the amorphous HfO₂ and Si 2p from that of the Si. A mean line is that of the layer's regular inner atoms, with their mean initial state and the mean screening of up to three of them. A shift's initial-state part is that of the core's Kohn–Sham level in the ground state, and its final-state part is the rest, which comes from how the hole is screened. Each binding energy is calculated as a difference from the same line in a gas, and put on an absolute scale by the measured O 1s at 539.9 eV in H₂O (as given in Huang, J. Chem. Theory Comput., 20, 7990, 2024) and Si 2p at 107.3 eV in SiH₄ (as given in Ozaki, arXiv:1607.05544, 2016). A shift uses no measured value. The valence edge of Si is its bulk's, at the layer's middle in the clean stack, in each functional's own bands, and a crystal's includes spin–orbit coupling. Its distance from this cell's last filled level is our DFT code's, with r²SCAN's for PBEsol. A measurement from the Fermi level is higher by that level's height over the edge. An IAO charge is an atom's charge in our DFT code's intrinsic atomic orbitals, in HSE06, without the hole. Atoms keep their numbers in the clean stack. A depth counts from the plane that divides two layers, which an interface's own atoms can lie on either side of. Interface 1 is the upper (001) face of Si under HfO₂. Interface 2 is the lower (001) face of Si under HfO₂. Added atoms follow the last. A change is an atom's binding energy with the defect, less its own in the clean stack. Places in Å count from the defect's centre, with z across the layers. In the model of the images the defect is three Gaussian charges of either sign, at that centre and 4 Å above and below it, which add up to its own and are fitted to the far atoms' levels.", "mean_lines_of_the_clean_stack": [{"line": "Si 2p", "layer": "Si", "inner_atoms": 72, "of_which_a_hole_counts_in_the_mean": 1, "shift_eV": "the zero", "Si 2p binding energy from the valence edge of Si, eV": {"HSE06": 99.17, "r²SCAN": 99.31, "PBEsol": 99.63}, "standard_deviation_of_their_initial_state_shifts_in_PBEsol_eV": 0.08, "slope_of_the_layer's_initial_state_shifts_along_z_in_PBEsol_eV_per_nm": 0.1, "part of the line that is screening by the other layers, in the continuum model, eV": 0.02}, {"line": "Hf 4f", "layer": "amorphous HfO₂", "inner_atoms": 27, "of_which_a_hole_counts_in_the_mean": 3, "shift_eV": "the zero", "Hf 4f binding energy from the valence edge of Si, less that of gaseous HfF₄ from the vacuum, eV": {"HSE06": -9.03, "r²SCAN": -8.69, "PBEsol": -8.5}, "standard_deviation_of_their_initial_state_shifts_in_PBEsol_eV": 0.25, "slope_of_the_layer's_initial_state_shifts_along_z_in_PBEsol_eV_per_nm": 0.28, "part of the line that is screening by the other layers, in the continuum model, eV": -0.06}, {"line": "O 1s", "layer": "amorphous HfO₂", "inner_atoms": 57, "of_which_a_hole_counts_in_the_mean": 3, "shift_eV": "the zero", "O 1s binding energy from the valence edge of Si, eV": {"HSE06": 529.99, "r²SCAN": 530.26, "PBEsol": 530.58}, "standard_deviation_of_their_initial_state_shifts_in_PBEsol_eV": 0.27, "slope_of_the_layer's_initial_state_shifts_along_z_in_PBEsol_eV_per_nm": 0.28, "part of the line that is screening by the other layers, in the continuum model, eV": -0.06}], "the_same_atoms_in_the_clean_stack": [{"atom": "O144", "place": "3.3 Å into the amorphous HfO₂ from interface 1", "bonds_angstrom": {"Hf138": 2.034, "Hf171": 2.113, "Hf182": 2.318}, "bond_angles_degrees": [99, 103, 112], "iao_charge": -0.81, "O 1s shift, eV": {"HSE06": -0.74, "r²SCAN": -0.73, "PBEsol": -0.71}, "parts_of_PBEsol's_shift_eV": {"initial_state": -0.55, "final_state": -0.16}}, {"atom": "O177", "place": "2.8 Å into the amorphous HfO₂ from interface 1", "bonds_angstrom": {"Hf138": 2.043, "Hf163": 2.161, "Hf166": 2.254}, "bond_angles_degrees": [100, 108, 137], "iao_charge": -0.79, "O 1s shift, eV": {"HSE06": -0.62, "r²SCAN": -0.6, "PBEsol": -0.59}, "parts_of_PBEsol's_shift_eV": {"initial_state": -0.41, "final_state": -0.18}}, {"atom": "Hf138", "place": "3.0 Å into the amorphous HfO₂ from interface 1", "bonds_angstrom": {"O144": 2.034, "O177": 2.043, "O200": 2.047, "O226": 2.16, "O214": 2.242, "O189": 2.354, "O109": 2.679, "O105": 2.811}, "iao_charge": 1.54, "Hf 4f shift, eV": {"HSE06": 0.01, "r²SCAN": -0.01, "PBEsol": -0.04}, "parts_of_PBEsol's_shift_eV": {"initial_state": 0.07, "final_state": -0.11}}, {"atom": "Si98", "place": "0.4 Å into the Si from interface 1", "bonds_angstrom": {"O109": 1.632, "O105": 1.676, "Si90": 2.369, "Si89": 2.392}, "iao_charge": 1.03, "Si 2p shift, eV": {"HSE06": 1.84, "r²SCAN": 1.87, "PBEsol": 1.65}, "parts_of_PBEsol's_shift_eV": {"initial_state": 1.1, "final_state": 0.55}}], "with_the_defect": [{"charge": "+3", "net_spin_moment_mu_B": 0, "Fermi levels at which our DFT code's HSE06 has it lowest of the charges that stayed at the defect, in eV over the valence edge of Si where that layer comes nearest, in a gap of 1.13 eV": [0.0], "place": "0.5 Å into the amorphous HfO₂ from interface 1", "new_bonds_angstrom": {"Si98–O144": 1.76, "Si103–O115": 1.74, "O128–Hf217": 2.59, "O131–Hf215": 2.72, "O144–H238": 0.97, "Hf146–O203": 2.53, "Hf148–O221": 2.36, "O162–Hf205": 2.37, "O178–Hf236": 2.69, "Hf215–O225": 2.67}, "broken_bonds_angstrom": {"O109–Hf138": 3.43, "Hf136–O214": 3.12, "O144–Hf171": 4.83, "O144–Hf182": 4.59, "Hf148–O162": 3.42, "Hf148–O189": 3.6, "Hf166–O178": 2.97, "Hf206–O237": 3.14}, "atoms_with_a_hole": [{"atom": "O144", "which": "bonded to the added H", "place": "0.8 Å into the amorphous HfO₂ from interface 1", "bonds_angstrom": {"H238": 0.966, "Si98": 1.765, "Hf138": 2.224}, "bond_angles_degrees": [112, 118, 130], "iao_charge": -0.76, "O 1s shift, eV": {"HSE06": 3.37, "r²SCAN": 3.31, "PBEsol": 2.96}, "parts_of_PBEsol's_shift_eV": {"initial_state": 2.48, "final_state": 0.48}, "change_eV": {"HSE06": 4.11, "r²SCAN": 4.04, "PBEsol": 3.67}, "parts_of_PBEsol's_change_eV": {"initial_state": 3.03, "final_state": 0.64}}, {"atom": "O177", "which": "3.5 Å from the defect's centre", "place": "2.9 Å into the amorphous HfO₂ from interface 1", "bonds_angstrom": {"Hf138": 2.004, "Hf163": 2.128, "Hf166": 2.166}, "bond_angles_degrees": [100, 108, 140], "iao_charge": -0.75, "O 1s shift, eV": {"HSE06": 0.5, "r²SCAN": 0.48, "PBEsol": 0.42}, "parts_of_PBEsol's_shift_eV": {"initial_state": 0.54, "final_state": -0.12}, "change_eV": {"r²SCAN": 1.08, "PBEsol": 1.01}, "parts_of_PBEsol's_change_eV": {"initial_state": 0.95, "final_state": 0.06}}, {"atom": "Hf138", "which": "2.7 Å from the defect's centre", "place": "2.9 Å into the amorphous HfO₂ from interface 1", "bonds_angstrom": {"O214": 1.999, "O177": 2.004, "O189": 2.061, "O226": 2.099, "O200": 2.212, "O144": 2.224}, "iao_charge": 1.55}, {"atom": "Si98", "which": "2.4 Å from the defect's centre", "place": "0.5 Å into the Si from interface 1", "bonds_angstrom": {"O109": 1.609, "O144": 1.765, "Si90": 2.33, "Si89": 2.355}, "iao_charge": 0.99, "Si 2p shift, eV": {"HSE06": 2.17, "r²SCAN": 2.16, "PBEsol": 1.91}, "parts_of_PBEsol's_shift_eV": {"initial_state": 1.33, "final_state": 0.58}, "change_eV": {"HSE06": 0.32, "r²SCAN": 0.29, "PBEsol": 0.27}, "parts_of_PBEsol's_change_eV": {"initial_state": 0.23, "final_state": 0.04}}], "near_atoms_angstrom": {"H238": [0.0, 0.0, 0.0], "O144": [-0.33, -0.88, 0.24], "Si98": [-1.22, -1.78, -0.98], "O114": [1.86, 1.29, 0.78], "Si103": [1.99, 1.45, -0.87], "Hf138": [0.09, -1.38, 2.37], "O214": [0.45, 0.52, 2.87], "Si92": [0.06, 2.27, -2.15], "O109": [-2.04, -2.72, 0.04], "O177": [2.08, -1.52, 2.32], "Si89": [-2.62, -0.39, -2.27], "Si93": [2.82, -0.42, -2.17], "Si100": [-1.89, 3.09, -1.05], "O189": [-1.85, -1.89, 2.85], "Si99": [-3.55, 1.32, -0.93], "H111": [-1.64, 3.52, 0.35], "Si90": [0.11, -3.23, -2.24]}, "PBEsol's initial-state changes of the near atoms' lines, with no hole, eV": {"O144 1s": 3.03, "Si98 2p": 0.23, "O114 1s": 0.69, "Si103 2p": 0.66, "Hf138 4f": 0.56, "O214 1s": 0.78, "Si92 2p": 0.34, "O109 1s": -0.01, "O177 1s": 0.95, "Si89 2p": 0.23, "Si93 2p": 0.48, "Si100 2p": 0.31, "O189 1s": 0.58, "Si99 2p": 0.39, "Si90 2p": 0.22}}, {"charge": "+1", "net_spin_moment_mu_B": 0, "place": "1.7 Å into the amorphous HfO₂ from interface 1", "new_bonds_angstrom": {"O177–H238": 0.96}, "broken_bonds_angstrom": {"Hf166–O177": 3.22}, "atoms_with_a_hole": [{"atom": "O144", "which": "4.6 Å from the defect's centre", "place": "3.3 Å into the amorphous HfO₂ from interface 1", "bonds_angstrom": {"Hf138": 2.03, "Hf171": 2.108, "Hf182": 2.272}, "bond_angles_degrees": [99, 103, 114], "iao_charge": -0.8, "O 1s shift, eV": {"HSE06": -0.39, "r²SCAN": -0.39, "PBEsol": -0.39}, "parts_of_PBEsol's_shift_eV": {"initial_state": -0.22, "final_state": -0.17}, "change_eV": {"HSE06": 0.35, "r²SCAN": 0.33, "PBEsol": 0.32}, "parts_of_PBEsol's_change_eV": {"initial_state": 0.33, "final_state": -0.01}}, {"atom": "O177", "which": "bonded to the added H", "place": "2.3 Å into the amorphous HfO₂ from interface 1", "bonds_angstrom": {"H238": 0.962, "Hf138": 2.13, "Hf163": 2.184}, "bond_angles_degrees": [109, 125, 126], "iao_charge": -0.75, "O 1s shift, eV": {"HSE06": 1.8, "r²SCAN": 1.8, "PBEsol": 1.6}, "parts_of_PBEsol's_shift_eV": {"initial_state": 1.08, "final_state": 0.52}, "change_eV": {"HSE06": 2.42, "r²SCAN": 2.4, "PBEsol": 2.19}, "parts_of_PBEsol's_change_eV": {"initial_state": 1.49, "final_state": 0.7}}, {"atom": "Hf138", "which": "2.8 Å from the defect's centre", "place": "3.1 Å into the amorphous HfO₂ from interface 1", "bonds_angstrom": {"O200": 2.027, "O144": 2.03, "O177": 2.13, "O214": 2.2, "O226": 2.214, "O189": 2.247, "O109": 2.346}, "iao_charge": 1.54, "Hf 4f shift, eV": {"HSE06": 0.28, "r²SCAN": 0.22, "PBEsol": 0.17}, "parts_of_PBEsol's_shift_eV": {"initial_state": 0.35, "final_state": -0.18}, "change_eV": {"HSE06": 0.27, "r²SCAN": 0.24, "PBEsol": 0.21}, "parts_of_PBEsol's_change_eV": {"initial_state": 0.28, "final_state": -0.07}}, {"atom": "Si98", "which": "3.9 Å from the defect's centre", "place": "0.3 Å into the Si from interface 1", "bonds_angstrom": {"O109": 1.701, "Si90": 2.407, "Si89": 2.426}, "bond_angles_degrees": [103, 107, 116], "iao_charge": 0.46, "Si 2p shift, eV": {"HSE06": 1.24, "r²SCAN": 1.22, "PBEsol": 1.09}, "parts_of_PBEsol's_shift_eV": {"initial_state": 1.0, "final_state": 0.09}, "change_eV": {"HSE06": -0.6, "r²SCAN": -0.65, "PBEsol": -0.56}, "parts_of_PBEsol's_change_eV": {"initial_state": -0.1, "final_state": -0.46}}], "near_atoms_angstrom": {"H238": [0.0, 0.0, 0.0], "O177": [-0.44, 0.65, 0.56], "O107": [0.28, -1.49, -1.64], "H113": [2.03, 0.21, -1.09], "O139": [1.76, -1.76, 0.89], "O226": [-1.78, -1.66, 1.07], "Si102": [1.33, -0.33, -2.28], "Hf138": [-2.41, 0.45, 1.33], "Hf163": [0.51, 2.39, 1.47], "O199": [2.13, 1.12, 1.59], "Hf166": [0.04, -2.22, 1.93], "O114": [-0.85, 3.17, -0.53], "O219": [0.91, -0.79, 3.14], "Si103": [-1.41, 2.48, -1.94], "O214": [-1.5, 2.3, 2.09], "Si101": [-0.8, -2.64, -2.2], "Si93": [0.18, 1.39, -3.39], "Si98": [-3.23, 0.54, -2.03], "O144": [-3.85, 1.86, 1.57]}, "PBEsol's initial-state changes of the near atoms' lines, with no hole, eV": {"O177 1s": 1.49, "O107 1s": 0.24, "O139 1s": 0.31, "O226 1s": 0.24, "Si102 2p": 0.11, "Hf138 4f": 0.28, "Hf163 4f": 0.28, "O199 1s": 0.4, "Hf166 4f": -0.03, "O114 1s": 0.0, "O219 1s": 0.26, "Si103 2p": -0.23, "O214 1s": 0.28, "Si101 2p": 0.22, "Si93 2p": 0.09}}], "agreement_of_the_functionals_on_the_changes": {"margin": 0.1, "all methods": {"on_each_atom's_sign": {"agree": 7, "disagree": 0}, "on_each_pair's_order": {"agree": 18, "disagree": 0, "too_close_to_tell": 3}}, "r²SCAN against HSE06": {"on_each_atom's_sign": {"agree": 7, "disagree": 0}, "on_each_pair's_order": {"agree": 18, "disagree": 0, "too_close_to_tell": 3}, "mean_difference": -0.0386, "mean_absolute_difference_as_percent_of_the_mean_size": 2.9, "mean_absolute_difference_in_changes_between_atoms_as_percent_of_their_mean_size": 1.2}, "PBEsol against HSE06": {"on_each_atom's_sign": {"agree": 7, "disagree": 0}, "on_each_pair's_order": {"agree": 18, "disagree": 0, "too_close_to_tell": 3}, "mean_difference": -0.127, "mean_absolute_difference_as_percent_of_the_mean_size": 10.5, "mean_absolute_difference_in_changes_between_atoms_as_percent_of_their_mean_size": 9.9}}, "median minutes for one hole on 32 CPUs, with each functional starting from the last one's orbitals": {"PBEsol": 7.2, "r²SCAN": 6.9, "HSE06": 33.4}, "run_times": ["single points of the ground state in VASP, in PBEsol, then r²SCAN, then HSE06, 3 runs (237 atoms): 3,259 to 4,389 s each on 32 vCPUs (AMD EPYC).", "single points with a core hole in VASP, in PBEsol, then r²SCAN, then HSE06, 19 runs (237 atoms): 1,855 to 8,131 s each on 32 vCPUs (AMD EPYC, Intel Xeon).", "single points with a core hole and no empty bands in VASP, from PBEsol's ground state, in PBEsol, then r²SCAN, 2 runs (237 atoms): 1,049 to 1,112 s each on 32 vCPUs (AMD EPYC)."]}